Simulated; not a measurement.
{"formula": "Tm6UO12", "space_group": "R-3", "property": "point defect", "of": {"defect": "Mg on Tm's site"}, "method": {"name": "r²SCAN supercell at one k-point, searched from several starting structures in PBEsol, relaxed in VASP, given its energies by single points in our DFT code, corrected for its size, and set against HSE06's band edges", "program": "VASP 6.6.1 for the supercells' structures, with our DFT code for their energies, our DFT code for the band edges and the permittivity, and pydefect 0.10.1 for the correction", "known_error": "Twenty-four acceptors' levels were 0.26 eV from measured ones on average, and mostly too deep, and localised holes were up to 0.8 eV too deep; formation energies were 0.5 eV off for Schottky and Frenkel pairs, nearly all in halides, and a like calculation of neutral oxygen vacancies was 0.8 eV off. All those tests but the oxygen vacancies' had VASP's energies for the supercells, and not our DFT code's. The cells weren't relaxed again in our DFT code, which would usually change the energies only slightly. A capture's relaxation and emission peak are more sensitive to that."}, "notes": ["Charges from +3 to −1 were calculated, in a supercell of 76 atoms whose images lie 9.8 Å apart. There, at one mean-value k-point, away from Γ, VASP relaxed 17 defect structures with PBEsol, and then, with r²SCAN, the best at each charge that the defect held. A relaxation stops, often at its first step in the second functional, once it is predicted to gain under 4 meV more in the first or 8 meV in the second, and that gain is counted. One that runs out of steps may have up to 50 meV left. The size correction (after Kumagai and Oba) uses a static permittivity of 13.9 to 15.1 by axis.", "The remaining notes are on the crystal's structure and ground state.", "Tm is calculated as trivalent, with its 4f electrons held in the core, so their moment and levels are left out. Its PAW file is pslibrary's, regenerated with an added f projector that was set by agreement with VASP.", "Tm's empty 4f level may really lie below the conduction band, and narrow the gap.", "Where empty 5f levels set the gap, that in r²SCAN can be far narrower than a hybrid functional's, and we haven't tested it against measurement.", "The ground state's values with spin–orbit coupling are our DFT code's without it, plus the changes that VASP finds in r²SCAN, since our DFT code can't add it with our PAW files that hold 4f electrons in the core."], "caution": "Some of these results are doubtful; see the notes after them.", "values": {"host_band_gap_eV": 3.72, "stable_charges": [1, 0, -1], "transition_levels": [{"charges": "+1/0", "above_valence_band_eV": null, "below_conduction_band_eV": null}, {"charges": "0/-1", "above_valence_band_eV": 1.22, "below_conduction_band_eV": 2.5, "kind": "hole localised at the defect"}], "formation_energy_with_fermi_level_at_valence_band_top_eV": {"+1": null, "0": 2.04, "-1": 3.25}, "formation_energy_with_fermi_level_in_mid_gap_eV": 1.39, "growth_for_these_energies": {"favours_the_defect": "most", "chemical_potentials_from_elements_at_0_K_eV": {"Mg": -4.85, "Tm": -8.46}, "in_equilibrium_with": ["O₂ gas at 1000 K and 1 bar", "solid Tm₂UO₆ (structure by analogy)", "solid MgO from the Materials Project"]}, "unpaired_electrons_outside_4f_shells": {"+1": null, "0": 1, "-1": 0}, "capture_of_a_carrier": {"charge_before": 0, "captures": "electron", "zero_phonon_line_eV": 2.5, "relaxation_energy_eV": 1.25, "mean_phonon_energy_meV": 50, "huang_rhys_factor": 24.9, "classical_barrier_to_nonradiative_capture_eV": 0.31, "emission_peak_if_radiative_eV": 1.25, "emission_width_at_300_K_eV": 0.68}}, "structure": {"cell": {"a": 9.787, "c": 9.18}, "sites": [["Tm", "18f", 0.0356, 0.2499, 0.6403], ["U", "3a", 0, 0, 0], ["O", "18f", 0.029, 0.2187, 0.3964], ["O", "18f", 0.0331, 0.1976, 0.8851]], "relaxed_in": "r²SCAN", "starting_structure": "a calculated one from the Open Quantum Materials Database"}, "ground_state": {"method": "r²SCAN", "program": "our DFT code", "energy_above_hull_meV_per_atom": 0, "magnetic_order_without_4f_moments": "none"}, "notes_on_the_results": {"notes": ["Those differ slightly, which adds to the error of any difference between the runs, and can by itself fail a check.", "Aligned by the mean electrostatic potential, HSE06's valence-band top lies 0.73 eV below r²SCAN's, and its conduction-band bottom 0.88 eV above r²SCAN's, whose gap is 2.11 eV with the supercell's settings. These values leave out spin–orbit coupling, which narrows the ground state's gap by 0.18 eV. The 4f electrons of Tm are held in the core, so any band edge, level or trapping that they would bring is left out. Unless it is said below, a deep level stays put while those edges move, so its depth changes by that edge's shift.", "The formation energies and levels are from single points in our DFT code with r²SCAN, at the same k-point, on the structures that VASP relaxed: the perfect cell's and the defect's at charges of +2, +1, 0 and −1, and also as the trapped hole distorts it. The elements' energies are our DFT code's too, as the chemical potentials are. The structures, the spins, the orbitals that decide which states count and the relaxation that follows a capture are VASP's. So are r²SCAN's own gap and band edges above, and the energy by which the perfect crystal traps a carrier, which therefore compares only roughly with the energies here. Our DFT code holds the 4f electrons of Tm in the core too, with an f projector that was set by agreement with VASP.", "The level (+1/0) isn't settled, since if the localised hole comes out too deep, it comes out too near the valence band. At the level (0/−1) the hole is localised on a pair of O that were 2.78 Å apart. Its energy is taken from the orbital that it empties, in the distorted cell with that orbital filled, since r²SCAN would spread it out, and moves with the valence-band top from r²SCAN to HSE06.", "At a charge of −1, it has 6 O at 2.09 to 2.44 Å, where Tm had 6 O at 2.17 to 2.30 Å. At a charge of +1, it has 6 O at 1.97 to 2.45 Å, where Tm had 6 O at 2.17 to 2.30 Å, and lies 0.4 Å off the site, and one O atom has moved 0.9 Å off its site, and two O have formed a bond of 1.54 Å. At a charge of 0 the defect has the localised hole. It is shared by two O, which close from 2.78 to 2.45 Å and hold 46% and 28% of its orbital.", "At a charge of 0 the defect can capture an electron from the conduction-band bottom, which frees 2.50 eV. The atoms then move, by 3.7 amu^½ Å in mass-weighted distance, and give 1.25 eV to phonons, so the emission peaks at 1.25 eV. Of that relaxation, 0.31 eV is the correction for the cell's size, mostly for the ions' polarisation beyond it. The motion and its forces are only those within the cell. By the forces that set off that motion, the phonons' mean energy is 50 meV, and so the Huang–Rhys factor is 25. That makes the band 0.59 eV wide at half its height in the cold, and 0.68 eV at 300 K. The two states' parabolas cross 0.31 eV up, which is the classical barrier to capture without light. Any error in HSE06's gap passes into these energies. Stiff modes rule the phonons' mean energy, so the Huang–Rhys factor is a lower bound. The electron is taken from its band's edge, though by this method it first traps itself in this crystal, by 0.74 eV, which would lower the zero-phonon line by as much. In our tests in GaN, this method's emission peaks were 0.15 to 0.9 eV too low.", "Much of the conduction-band bottom lies on U, whose 5f levels r²SCAN misplaces, so the defect's levels are less sure than usual.", "By this method a hole also traps itself in the perfect crystal, by 0.65 eV, so no more than the rest of its depth binds it to the defect.", "O₂ is taken as no richer than at 1000 K and 1 bar, and all else is at 0 K. With the Fermi level less than 0.47 eV below the conduction-band bottom its energy is below zero, so it would form until it had pushed the Fermi level back.", "The charge 0 is stable by only 0.14 eV, which is within this method's error, so it may not be stable at all. This Mg has no valence electron left to give once the defect's charge is −1, so at +1 the further holes are on the host's atoms. Only the nearest neighbours are listed, so longer bonds may be left out. HSE06 often makes so wide a gap too narrow, by a few tenths of an eV or, in the widest, by over 2 eV, so levels may lie further from one edge or both than is given, and one just inside the true gap may be missed. The edges' error also passes into the formation energies of charged states, and of those with a shallow or localised carrier.", "With two or more holes, this defect may have a lower structure than the search found, since two O atoms can then bond, and not every pair was tried. So the values that this is likeliest to change aren't given, and the others are for the structures that were found."]}, "run_times": {"this_property": ["Our DFT code, r²SCAN single point (19 atoms, 54 k-points): 11 s on 4 vCPUs (AMD EPYC).", "Our DFT code, HSE06 single point with band energies (19 atoms, 54 k-points, bands at 1 k-point): 93 s on 16 vCPUs (AMD EPYC).", "Our DFT code, r²SCAN single point with band energies (19 atoms, 100 k-points, bands at 4 k-points): 16 s on 4 vCPUs (AMD EPYC).", "Our DFT code, r²SCAN DFPT Γ-point phonons, permittivity and Born charges with their ground state (19 atoms, 81 k-points, 200-point k-mesh for the field's response in a reduced basis): 10 min on 16 vCPUs (AMD EPYC).", "pydefect, finite-size charge corrections, 28 runs: 2 to 4 s each on 4 vCPUs, summing to 67 s.", "Our DFT code, r²SCAN single point, 6 runs (76 atoms, 1 k-point): from 32 s (charged cell) to 2.1 min (spin-polarised) on 16 vCPUs (Intel Xeon), summing to 7.0 min.", "Our DFT code, r²SCAN single point with band energies (19 atoms, 100 k-points, bands at 14 k-points): 6 s on 16 vCPUs (Intel Xeon).", "Its runs, timed or not, include those on the perfect crystal, and any on an element, but not those behind its hull of competing phases."]}}